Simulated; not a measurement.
{"material": "amorphous Ge₀.₉Si₀.₁O₁.₇₁N₀.₁₉ on GaN", "family": "amorphous insulators on GaN and silicon carbide", "design": {"channel": "GaN", "host": "Ge", "guest": "Si", "share": 0.1, "nitrogen": 0.1}, "what": "one periodic stack of amorphous Ge₀.₉Si₀.₁O₁.₇₁N₀.₁₉ and GaN(0001), with two interfaces", "formula": "Ga120Ge37H18N128O79Si4", "method": "Quenched from the melt with the learned potential PET-MAD, and partly relaxed in r²SCAN with the channel's inner planes held. The barriers use this stack's line-up, HSE06 edges for the channel, and dielectric-dependent PBE0 edges for the vibrating glass. The channel is two mirrored halves, whose backs are capped with hydrogen and face each other across a gap.", "check_against_measurements": {"summary": "Barriers for holes were compared with 18 photoemission values from three groups, mostly of simple oxides on GaN. A change of insulator within one group's values was 0.63 eV off, against 1.03 eV for predicting no change, but among the metal oxides alone it was hardly better than predicting no change. Barriers for electrons failed the same check (1.6 eV off, no better than no change), and oxynitrides, the interface's own dipole and the other properties are unchecked.", "properties": {"barrier for holes": {"bar": "missed, with an error in a change of 0.63 eV, where 0.5 was allowed and predicting no change gives 1.03", "least_change_taken_as_resolved": "0.65 eV"}}, "failed": {"barrier for electrons": "an error in a change of 1.63 eV, against a bar of 0.50 and 1.60 for predicting no change"}}, "known_limit": "Against 12 measured cases on GaN and SiC, ten of this method's conduction edges were within about 0.8 eV, as often high as low. MgO's was about 3 eV too low, and that of an oxide of Al and Ti 1.5 eV too high. So a change in the barrier for electrons between insulators was no better than predicting none.", "caveats": ["By our own rule, a cell is partly crystallised if its cations' strongest Bragg peak is over half a perfect crystal's. Glassy ones have 0.15 to 0.4 of it, and some lie between.", "The hybrid's gaps of these glasses can miss those of real films by about 2 eV either way. Silica's is 9.9 eV against a measured 8.9 (Afanas'ev and Stesmans, 2000), and MgO's barriers on GaN are 2.3 eV for holes and 0.1 for electrons, against a measured 1.2 and 2.8 (Supardan and colleagues, 2019)."], "quench_ps": 13.8, "partly_crystallised": false, "strongest_bragg_peak_of_the_cations": 0.248, "barriers_ev": {"electrons": 1.393, "holes": 1.578}, "r2scan_gap_at_one_k_point_ev": 0.006, "largest_force_left_ev_angstrom": 0.297, "structure_from_learned_potential": {"lattice_angstrom": [[9.567, 5.524, 0.0], [-9.567, 5.524, 0.0], [0.0, 0.0, 47.908]], "sites_fractional": [["Ga", 0.0084, 0.506, 0.5835], ["Ga", 0.1714, 0.8345, 0.5826], ["Ga", 0.0024, 0.0019, 0.5817], ["Ga", 0.169, 0.3347, 0.5859], ["Ga", 0.3444, 0.6748, 0.585], ["Ga", 0.3353, 0.1665, 0.5844], ["Ga", 0.501, 0.4992, 0.5859], ["Ga", 0.6738, 0.8373, 0.5854], ["Ga", 0.5065, 0.0094, 0.5864], ["Ga", 0.6778, 0.3356, 0.5863], ["Ga", 0.8371, 0.6677, 0.5838], ["Ga", 0.8364, 0.171, 0.5848], ["N", 0.177, 0.6709, 0.5716], ["N", 0.3378, 0.002, 0.5715], ["N", 0.1692, 0.1702, 0.5714], ["N", 0.3365, 0.5029, 0.5729], ["N", 0.5097, 0.8424, 0.5731], ["N", 0.5064, 0.3345, 0.5741], ["N", 0.6672, 0.667, 0.5728], ["N", 0.8361, 0.0023, 0.5717], ["N", 0.6718, 0.1702, 0.5715], ["N", 0.8397, 0.503, 0.571], ["N", 0.0038, 0.8347, 0.571], ["N", 0.0046, 0.3368, 0.5725], ["Ga", 0.1681, 0.667, 0.5307], ["Ga", 0.3346, 0.0006, 0.5309], ["Ga", 0.1673, 0.1677, 0.5307], ["Ga", 0.3336, 0.5003, 0.5316], ["Ga", 0.5015, 0.8353, 0.5316], ["Ga", 0.5016, 0.3338, 0.5319], ["Ga", 0.6665, 0.6666, 0.5314], ["Ga", 0.8329, 0.0002, 0.5308], ["Ga", 0.6671, 0.1672, 0.5312], ["Ga", 0.8336, 0.4997, 0.5308], ["Ga", 0.0002, 0.8329, 0.5304], ["Ga", 0.0005, 0.3335, 0.5313], ["N", 0.0, 0.5, 0.5181], ["N", 0.1667, 0.8333, 0.5181], ["N", 0.0, 0.0, 0.5181], ["N", 0.1667, 0.3333, 0.5181], ["N", 0.3333, 0.6667, 0.5181], ["N", 0.3333, 0.1667, 0.5181], ["N", 0.5, 0.5, 0.5181], ["N", 0.6667, 0.8333, 0.5181], ["N", 0.5, 0.0, 0.5181], ["N", 0.6667, 0.3333, 0.5181], ["N", 0.8333, 0.6667, 0.5181], ["N", 0.8333, 0.1667, 0.5181], ["Ga", 0.0, 0.5, 0.4772], ["Ga", 0.1667, 0.8333, 0.4772], ["Ga", 0.0, 0.0, 0.4772], ["Ga", 0.1667, 0.3333, 0.4772], ["Ga", 0.3333, 0.6667, 0.4772], ["Ga", 0.3333, 0.1667, 0.4772], ["Ga", 0.5, 0.5, 0.4772], ["Ga", 0.6667, 0.8333, 0.4772], ["Ga", 0.5, 0.0, 0.4772], ["Ga", 0.6667, 0.3333, 0.4772], ["Ga", 0.8333, 0.6667, 0.4772], ["Ga", 0.8333, 0.1667, 0.4772], ["N", 0.1667, 0.6667, 0.4639], ["N", 0.3333, 1.0, 0.4639], ["N", 0.1667, 0.1667, 0.4639], ["N", 0.3333, 0.5, 0.4639], ["N", 0.5, 0.8333, 0.4639], ["N", 0.5, 0.3333, 0.4639], ["N", 0.6667, 0.6667, 0.4639], ["N", 0.8333, 1.0, 0.4639], ["N", 0.6667, 0.1667, 0.4639], ["N", 0.8333, 0.5, 0.4639], ["N", 0.0, 0.8333, 0.4639], ["N", 1.0, 0.3333, 0.4639], ["Ga", 0.1667, 0.6667, 0.423], ["Ga", 0.3333, 1.0, 0.423], ["Ga", 0.1667, 0.1667, 0.423], ["Ga", 0.3333, 0.5, 0.423], ["Ga", 0.5, 0.8333, 0.423], ["Ga", 0.5, 0.3333, 0.423], ["Ga", 0.6667, 0.6667, 0.423], ["Ga", 0.8333, 1.0, 0.423], ["Ga", 0.6667, 0.1667, 0.423], ["Ga", 0.8333, 0.5, 0.423], ["Ga", 0.0, 0.8333, 0.423], ["Ga", 1.0, 0.3333, 0.423], ["N", 0.0, 0.5, 0.4097], ["N", 0.1667, 0.8333, 0.4097], ["N", 0.0, 0.0, 0.4097], ["N", 0.1667, 0.3333, 0.4097], ["N", 0.3333, 0.6667, 0.4097], ["N", 0.3333, 0.1667, 0.4097], ["N", 0.5, 0.5, 0.4097], ["N", 0.6667, 0.8333, 0.4097], ["N", 0.5, 0.0, 0.4097], ["N", 0.6667, 0.3333, 0.4097], ["N", 0.8333, 0.6667, 0.4097], ["N", 0.8333, 0.1667, 0.4097], ["Ga", 0.0, 0.5, 0.3688], ["Ga", 0.1667, 0.8333, 0.3688], ["Ga", 0.0, 0.0, 0.3688], ["Ga", 0.1667, 0.3333, 0.3688], ["Ga", 0.3333, 0.6667, 0.3688], ["Ga", 0.3333, 0.1667, 0.3688], ["Ga", 0.5, 0.5, 0.3688], ["Ga", 0.6667, 0.8333, 0.3688], ["Ga", 0.5, 0.0, 0.3688], ["Ga", 0.6667, 0.3333, 0.3688], ["Ga", 0.8333, 0.6667, 0.3688], ["Ga", 0.8333, 0.1667, 0.3688], ["N", 0.1667, 0.6667, 0.3555], ["N", 0.3333, 1.0, 0.3555], ["N", 0.1667, 0.1667, 0.3555], ["N", 0.3333, 0.5, 0.3555], ["N", 0.5, 0.8333, 0.3555], ["N", 0.5, 0.3333, 0.3555], ["N", 0.6667, 0.6667, 0.3555], ["N", 0.8333, 1.0, 0.3555], ["N", 0.6667, 0.1667, 0.3555], ["N", 0.8333, 0.5, 0.3555], ["N", 0.0, 0.8333, 0.3555], ["N", 1.0, 0.3333, 0.3555], ["H", 0.3333, 1.0, 0.3342], ["H", 0.1667, 0.1667, 0.3342], ["H", 0.3333, 0.5, 0.3342], ["H", 0.5, 0.8333, 0.3342], ["H", 0.6667, 0.6667, 0.3342], ["H", 0.6667, 0.1667, 0.3342], ["H", 0.8333, 0.5, 0.3342], ["H", 0.0, 0.8333, 0.3342], ["H", 1.0, 0.3333, 0.3342], ["Ga", 0.0008, 0.5015, 0.0033], ["Ga", 0.1707, 0.8268, 0.9949], ["Ga", 0.0009, 0.0007, 0.0026], ["Ga", 0.172, 0.345, 0.9993], ["Ga", 0.3275, 0.67, 0.9994], ["Ga", 0.3264, 0.1611, 0.997], ["Ga", 0.5011, 0.5039, 0.9986], ["Ga", 0.6656, 0.8304, 0.0009], ["Ga", 0.5002, 0.0005, 0.9979], ["Ga", 0.6719, 0.3356, 1.0], ["Ga", 0.8297, 0.6648, 0.0004], ["Ga", 0.8328, 0.1629, 0.0016], ["N", 0.1641, 0.6678, 0.0151], ["N", 0.3316, 0.9979, 0.0115], ["N", 0.1671, 0.1732, 0.0131], ["N", 0.338, 0.5083, 0.0142], ["N", 0.5015, 0.8359, 0.0128], ["N", 0.4984, 0.3299, 0.0104], ["N", 0.6646, 0.6658, 0.0144], ["N", 0.8331, 0.9983, 0.0145], ["N", 0.6682, 0.1675, 0.0137], ["N", 0.831, 0.4997, 0.0149], ["N", 0.9991, 0.8309, 0.0128], ["N", 0.9982, 0.3306, 0.0134], ["Ga", 0.1673, 0.6684, 0.0545], ["Ga", 0.3325, 0.999, 0.0525], ["Ga", 0.1678, 0.1686, 0.0538], ["Ga", 0.3346, 0.502, 0.054], ["Ga", 0.4999, 0.8338, 0.0534], ["Ga", 0.4994, 0.3326, 0.0526], ["Ga", 0.6661, 0.6661, 0.0543], ["Ga", 0.8331, 0.9994, 0.0547], ["Ga", 0.6662, 0.1665, 0.054], ["Ga", 0.8325, 0.4999, 0.0547], ["Ga", 0.0005, 0.8318, 0.0534], ["Ga", 0.0003, 0.3328, 0.0542], ["N", 0.0, 0.5, 0.0676], ["N", 0.1667, 0.8333, 0.0676], ["N", 0.0, 0.0, 0.0676], ["N", 0.1667, 0.3333, 0.0676], ["N", 0.3333, 0.6667, 0.0676], ["N", 0.3333, 0.1667, 0.0676], ["N", 0.5, 0.5, 0.0676], ["N", 0.6667, 0.8333, 0.0676], ["N", 0.5, 0.0, 0.0676], ["N", 0.6667, 0.3333, 0.0676], ["N", 0.8333, 0.6667, 0.0676], ["N", 0.8333, 0.1667, 0.0676], ["Ga", 0.0, 0.5, 0.1084], ["Ga", 0.1667, 0.8333, 0.1084], ["Ga", 0.0, 0.0, 0.1084], ["Ga", 0.1667, 0.3333, 0.1084], ["Ga", 0.3333, 0.6667, 0.1084], ["Ga", 0.3333, 0.1667, 0.1084], ["Ga", 0.5, 0.5, 0.1084], ["Ga", 0.6667, 0.8333, 0.1084], ["Ga", 0.5, 0.0, 0.1084], ["Ga", 0.6667, 0.3333, 0.1084], ["Ga", 0.8333, 0.6667, 0.1084], ["Ga", 0.8333, 0.1667, 0.1084], ["N", 0.1667, 0.6667, 0.1218], ["N", 0.3333, 1.0, 0.1218], ["N", 0.1667, 0.1667, 0.1218], ["N", 0.3333, 0.5, 0.1218], ["N", 0.5, 0.8333, 0.1218], ["N", 0.5, 0.3333, 0.1218], ["N", 0.6667, 0.6667, 0.1218], ["N", 0.8333, 1.0, 0.1218], ["N", 0.6667, 0.1667, 0.1218], ["N", 0.8333, 0.5, 0.1218], ["N", 0.0, 0.8333, 0.1218], ["N", 1.0, 0.3333, 0.1218], ["Ga", 0.1667, 0.6667, 0.1626], ["Ga", 0.3333, 1.0, 0.1626], ["Ga", 0.1667, 0.1667, 0.1626], ["Ga", 0.3333, 0.5, 0.1626], ["Ga", 0.5, 0.8333, 0.1626], ["Ga", 0.5, 0.3333, 0.1626], ["Ga", 0.6667, 0.6667, 0.1626], ["Ga", 0.8333, 1.0, 0.1626], ["Ga", 0.6667, 0.1667, 0.1626], ["Ga", 0.8333, 0.5, 0.1626], ["Ga", 0.0, 0.8333, 0.1626], ["Ga", 1.0, 0.3333, 0.1626], ["N", 0.0, 0.5, 0.176], ["N", 0.1667, 0.8333, 0.176], ["N", 0.0, 0.0, 0.176], ["N", 0.1667, 0.3333, 0.176], ["N", 0.3333, 0.6667, 0.176], ["N", 0.3333, 0.1667, 0.176], ["N", 0.5, 0.5, 0.176], ["N", 0.6667, 0.8333, 0.176], ["N", 0.5, 0.0, 0.176], ["N", 0.6667, 0.3333, 0.176], ["N", 0.8333, 0.6667, 0.176], ["N", 0.8333, 0.1667, 0.176], ["Ga", 0.0, 0.5, 0.2168], ["Ga", 0.1667, 0.8333, 0.2168], ["Ga", 0.0, 0.0, 0.2168], ["Ga", 0.1667, 0.3333, 0.2168], ["Ga", 0.3333, 0.6667, 0.2168], ["Ga", 0.3333, 0.1667, 0.2168], ["Ga", 0.5, 0.5, 0.2168], ["Ga", 0.6667, 0.8333, 0.2168], ["Ga", 0.5, 0.0, 0.2168], ["Ga", 0.6667, 0.3333, 0.2168], ["Ga", 0.8333, 0.6667, 0.2168], ["Ga", 0.8333, 0.1667, 0.2168], ["N", 0.1667, 0.6667, 0.2302], ["N", 0.3333, 1.0, 0.2302], ["N", 0.1667, 0.1667, 0.2302], ["N", 0.3333, 0.5, 0.2302], ["N", 0.5, 0.8333, 0.2302], ["N", 0.5, 0.3333, 0.2302], ["N", 0.6667, 0.6667, 0.2302], ["N", 0.8333, 1.0, 0.2302], ["N", 0.6667, 0.1667, 0.2302], ["N", 0.8333, 0.5, 0.2302], ["N", 0.0, 0.8333, 0.2302], ["N", 1.0, 0.3333, 0.2302], ["H", 0.3333, 1.0, 0.2515], ["H", 0.1667, 0.1667, 0.2515], ["H", 0.3333, 0.5, 0.2515], ["H", 0.5, 0.8333, 0.2515], ["H", 0.6667, 0.6667, 0.2515], ["H", 0.6667, 0.1667, 0.2515], ["H", 0.8333, 0.5, 0.2515], ["H", 0.0, 0.8333, 0.2515], ["H", 1.0, 0.3333, 0.2515], ["O", 0.1633, 0.0082, 0.6698], ["O", 0.5157, 0.0691, 0.6224], ["O", 0.9904, 0.0071, 0.9621], ["Ge", 0.868, 0.0582, 0.8784], ["O", 0.1266, 0.0574, 0.7787], ["O", 0.5675, 0.8098, 0.6752], ["O", 0.8089, 0.0091, 0.9129], ["O", 0.3295, 0.5483, 0.666], ["O", 0.6194, 0.4067, 0.7726], ["O", 0.4803, 0.5068, 0.9612], ["N", 0.2843, 0.3547, 0.9149], ["O", 0.191, 0.4294, 0.9653], ["Ge", 0.8057, 0.7214, 0.8311], ["O", 0.2913, 0.1456, 0.6219], ["O", 0.9384, 0.2362, 0.8759], ["O", 0.6882, 0.8287, 0.6257], ["O", 0.2836, 0.2937, 0.6778], ["N", 0.6617, 0.1608, 0.907], ["Ge", 0.3132, 0.1545, 0.6842], ["O", 0.6071, 0.4852, 0.91], ["O", 0.5315, 0.6063, 0.7636], ["Ge", 0.1582, 0.9094, 0.7233], ["O", 0.9949, 0.9677, 0.622], ["O", 0.9695, 0.3576, 0.6704], ["O", 0.7179, 0.9857, 0.8568], ["O", 0.8882, 0.4165, 0.7837], ["O", 0.4198, 0.1844, 0.912], ["Ge", 0.8455, 0.9157, 0.6453], ["Ge", 0.6377, 0.766, 0.7808], ["Ge", 0.1981, 0.6923, 0.6458], ["O", 0.796, 0.5657, 0.8187], ["O", 0.5578, 0.8631, 0.7781], ["O", 0.9217, 0.4754, 0.8741], ["O", 0.838, 0.1406, 0.6221], ["Ge", 0.7932, 0.5044, 0.7851], ["Ge", 0.3323, 0.481, 0.942], ["N", 0.5795, 0.5038, 0.6428], ["Ge", 0.4309, 0.3439, 0.9036], ["O", 0.7547, 0.6495, 0.7175], ["O", 0.8777, 0.1386, 0.7179], ["Ge", 0.7332, 0.609, 0.9313], ["O", 0.8065, 0.7281, 0.8668], ["O", 0.1161, 0.8526, 0.9601], ["Ge", 0.7251, 0.1505, 0.7177], ["O", 0.478, 0.2102, 0.6708], ["Ge", 0.9567, 0.8552, 0.8907], ["O", 0.8382, 0.1551, 0.8106], ["O", 0.427, 0.2045, 0.8187], ["Ge", 0.8466, 0.1922, 0.6562], ["O", 0.8143, 0.1212, 0.9618], ["Ge", 0.0017, 0.103, 0.7049], ["O", 0.0565, 0.776, 0.8815], ["O", 0.8688, 0.8202, 0.6714], ["Ge", 0.8617, 0.5196, 0.6353], ["Ge", 0.8235, 0.2974, 0.8863], ["O", 0.536, 0.0563, 0.9614], ["Ge", 0.4724, 0.0698, 0.8997], ["O", 0.3757, 0.9052, 0.9149], ["Ge", 0.7789, 0.6444, 0.6821], ["O", 0.1498, 0.6279, 0.9152], ["N", 0.8622, 0.5433, 0.673], ["Ge", 0.1658, 0.2313, 0.7854], ["O", 0.8751, 0.5639, 0.9231], ["O", 0.7532, 0.5867, 0.9663], ["O", 0.6889, 0.83, 0.9628], ["Ge", 0.5326, 0.0942, 0.6579], ["O", 0.7369, 0.3331, 0.9611], ["O", 0.9915, 0.882, 0.7296], ["Ge", 0.3071, 0.7474, 0.9324], ["Ge", 0.5214, 0.0002, 0.7721], ["O", 0.3342, 0.7172, 0.7124], ["Ge", 0.4856, 0.4472, 0.779], ["O", 0.0296, 0.5497, 0.6224], ["O", 0.1611, 0.3289, 0.6246], ["O", 0.3673, 0.7116, 0.6243], ["O", 0.9797, 0.9979, 0.8696], ["O", 0.8418, 0.6558, 0.622], ["Ge", 0.8756, 0.2521, 0.7802], ["O", 0.174, 0.8423, 0.6227], ["O", 0.3947, 0.6538, 0.9291], ["Ge", 0.1217, 0.9485, 0.806], ["O", 0.7177, 0.2508, 0.854], ["Ge", 0.2929, 0.3943, 0.6487], ["N", 0.6912, 0.1355, 0.6761], ["O", 0.0938, 0.9825, 0.9149], ["O", 0.9082, 0.0699, 0.6665], ["O", 0.742, 0.3539, 0.623], ["O", 0.425, 0.0263, 0.8651], ["Ge", 0.7085, 0.1113, 0.8361], ["Ge", 0.4726, 0.8622, 0.6964], ["Si", 0.8869, 0.4508, 0.9448], ["O", 0.0044, 0.5369, 0.9665], ["O", 0.0409, 0.2701, 0.7715], ["O", 0.1403, 0.7887, 0.6964], ["O", 0.2851, 0.0861, 0.7185], ["Ge", 0.1612, 0.9873, 0.6343], ["O", 0.2626, 0.1293, 0.9607], ["Ge", 0.4003, 0.042, 0.8303], ["O", 0.43, 0.3491, 0.8668], ["Si", 0.1822, 0.7003, 0.7186], ["O", 0.1963, 0.2464, 0.822], ["O", 0.7846, 0.8338, 0.7586], ["Si", 0.1306, 0.9938, 0.9472], ["Ge", 0.8265, 0.9665, 0.9462], ["O", 0.4014, 0.9322, 0.6727], ["O", 0.7273, 0.1511, 0.7582], ["O", 0.6752, 0.7462, 0.8152], ["Ge", 0.9151, 0.4423, 0.6954], ["O", 0.7819, 0.3334, 0.7181], ["N", 0.2427, 0.9035, 0.8159], ["Ge", 0.0142, 0.6168, 0.8956], ["O", 0.8998, 0.3448, 0.9236], ["O", 0.32, 0.3272, 0.7657], ["Ge", 0.6915, 0.1625, 0.944], ["O", 0.061, 0.5383, 0.7171], ["Si", 0.8497, 0.7498, 0.7433], ["Ge", 0.4874, 0.6792, 0.649], ["O", 0.4659, 0.4694, 0.8145], ["O", 0.832, 0.7851, 0.9205], ["O", 0.5678, 0.9842, 0.7224], ["N", 0.6094, 0.5889, 0.6625], ["O", 0.3062, 0.7689, 0.969], ["O", 0.8845, 0.6532, 0.7632], ["N", 0.4758, 0.5033, 0.6272], ["Ge", 0.3737, 0.315, 0.8336], ["O", 0.5515, 0.0411, 0.8157], ["O", 0.9489, 0.8597, 0.8135], ["O", 0.1961, 0.8023, 0.7456]]}, "structure_after_r2scan": {"lattice_angstrom": [[9.567, 5.524, 0.0], [-9.567, 5.524, 0.0], [0.0, 0.0, 47.908]], "sites_fractional": [["Ga", 0.0047, 0.5026, 0.5841], ["Ga", 0.1694, 0.8312, 0.583], ["Ga", 0.0012, 0.9999, 0.5823], ["Ga", 0.1668, 0.3314, 0.5864], ["Ga", 0.3387, 0.6706, 0.5858], ["Ga", 0.3343, 0.1638, 0.5848], ["Ga", 0.4977, 0.4941, 0.5868], ["Ga", 0.673, 0.8354, 0.5865], ["Ga", 0.5042, 0.005, 0.5869], ["Ga", 0.6747, 0.3326, 0.5862], ["Ga", 0.8354, 0.6653, 0.5844], ["Ga", 0.8347, 0.1687, 0.5852], ["N", 0.1723, 0.6672, 0.5713], ["N", 0.3364, 0.999, 0.5716], ["N", 0.1681, 0.1676, 0.5715], ["N", 0.3347, 0.5002, 0.5732], ["N", 0.507, 0.8379, 0.5737], ["N", 0.5042, 0.3312, 0.5735], ["N", 0.6648, 0.6638, 0.5733], ["N", 0.8353, 0.0006, 0.5718], ["N", 0.6694, 0.1668, 0.5717], ["N", 0.8372, 0.5005, 0.571], ["N", 0.0019, 0.8325, 0.5711], ["N", 0.0031, 0.3346, 0.5725], ["Ga", 0.1675, 0.6665, 0.5309], ["Ga", 0.3345, 0.0003, 0.5312], ["Ga", 0.1672, 0.1675, 0.531], ["Ga", 0.3334, 0.5, 0.532], ["Ga", 0.5013, 0.8348, 0.5322], ["Ga", 0.5013, 0.3334, 0.532], ["Ga", 0.6659, 0.6662, 0.532], ["Ga", 0.8328, 1.0, 0.5311], ["Ga", 0.6667, 0.1667, 0.5315], ["Ga", 0.8335, 0.4996, 0.531], ["Ga", 1.0, 0.8327, 0.5306], ["Ga", 0.0005, 0.3333, 0.5316], ["N", 0.0, 0.5, 0.5181], ["N", 0.1667, 0.8333, 0.5181], ["N", 0.0, 0.0, 0.5181], ["N", 0.1667, 0.3333, 0.5181], ["N", 0.3333, 0.6667, 0.5181], ["N", 0.3333, 0.1667, 0.5181], ["N", 0.5, 0.5, 0.5181], ["N", 0.6667, 0.8333, 0.5181], ["N", 0.5, 0.0, 0.5181], ["N", 0.6667, 0.3333, 0.5181], ["N", 0.8333, 0.6667, 0.5181], ["N", 0.8333, 0.1667, 0.5181], ["Ga", 0.0, 0.5, 0.4772], ["Ga", 0.1667, 0.8333, 0.4772], ["Ga", 0.0, 0.0, 0.4772], ["Ga", 0.1667, 0.3333, 0.4772], ["Ga", 0.3333, 0.6667, 0.4772], ["Ga", 0.3333, 0.1667, 0.4772], ["Ga", 0.5, 0.5, 0.4772], ["Ga", 0.6667, 0.8333, 0.4772], ["Ga", 0.5, 0.0, 0.4772], ["Ga", 0.6667, 0.3333, 0.4772], ["Ga", 0.8333, 0.6667, 0.4772], ["Ga", 0.8333, 0.1667, 0.4772], ["N", 0.1667, 0.6667, 0.4639], ["N", 0.3333, 1.0, 0.4639], ["N", 0.1667, 0.1667, 0.4639], ["N", 0.3333, 0.5, 0.4639], ["N", 0.5, 0.8333, 0.4639], ["N", 0.5, 0.3333, 0.4639], ["N", 0.6667, 0.6667, 0.4639], ["N", 0.8333, 1.0, 0.4639], ["N", 0.6667, 0.1667, 0.4639], ["N", 0.8333, 0.5, 0.4639], ["N", 0.0, 0.8333, 0.4639], ["N", 1.0, 0.3333, 0.4639], ["Ga", 0.1667, 0.6667, 0.423], ["Ga", 0.3333, 1.0, 0.423], ["Ga", 0.1667, 0.1667, 0.423], ["Ga", 0.3333, 0.5, 0.423], ["Ga", 0.5, 0.8333, 0.423], ["Ga", 0.5, 0.3333, 0.423], ["Ga", 0.6667, 0.6667, 0.423], ["Ga", 0.8333, 1.0, 0.423], ["Ga", 0.6667, 0.1667, 0.423], ["Ga", 0.8333, 0.5, 0.423], ["Ga", 0.0, 0.8333, 0.423], ["Ga", 1.0, 0.3333, 0.423], ["N", 0.0, 0.5, 0.4097], ["N", 0.1667, 0.8333, 0.4097], ["N", 0.0, 0.0, 0.4097], ["N", 0.1667, 0.3333, 0.4097], ["N", 0.3333, 0.6667, 0.4097], ["N", 0.3333, 0.1667, 0.4097], ["N", 0.5, 0.5, 0.4097], ["N", 0.6667, 0.8333, 0.4097], ["N", 0.5, 0.0, 0.4097], ["N", 0.6667, 0.3333, 0.4097], ["N", 0.8333, 0.6667, 0.4097], ["N", 0.8333, 0.1667, 0.4097], ["Ga", 0.0, 0.5, 0.3688], ["Ga", 0.1667, 0.8333, 0.3688], ["Ga", 0.0, 0.0, 0.3688], ["Ga", 0.1667, 0.3333, 0.3688], ["Ga", 0.3333, 0.6667, 0.3688], ["Ga", 0.3333, 0.1667, 0.3688], ["Ga", 0.5, 0.5, 0.3688], ["Ga", 0.6667, 0.8333, 0.3688], ["Ga", 0.5, 0.0, 0.3688], ["Ga", 0.6667, 0.3333, 0.3688], ["Ga", 0.8333, 0.6667, 0.3688], ["Ga", 0.8333, 0.1667, 0.3688], ["N", 0.1667, 0.6667, 0.3555], ["N", 0.3333, 1.0, 0.3555], ["N", 0.1667, 0.1667, 0.3555], ["N", 0.3333, 0.5, 0.3555], ["N", 0.5, 0.8333, 0.3555], ["N", 0.5, 0.3333, 0.3555], ["N", 0.6667, 0.6667, 0.3555], ["N", 0.8333, 1.0, 0.3555], ["N", 0.6667, 0.1667, 0.3555], ["N", 0.8333, 0.5, 0.3555], ["N", 0.0, 0.8333, 0.3555], ["N", 1.0, 0.3333, 0.3555], ["H", 0.3333, 1.0, 0.3342], ["H", 0.1667, 0.1667, 0.3342], ["H", 0.3333, 0.5, 0.3342], ["H", 0.5, 0.8333, 0.3342], ["H", 0.6667, 0.6667, 0.3342], ["H", 0.6667, 0.1667, 0.3342], ["H", 0.8333, 0.5, 0.3342], ["H", 0.0, 0.8333, 0.3342], ["H", 1.0, 0.3333, 0.3342], ["Ga", 0.0004, 0.502, 0.0033], ["Ga", 0.1627, 0.8286, 0.9966], ["Ga", 0.9976, 0.9999, 0.0028], ["Ga", 0.1685, 0.342, 0.9999], ["Ga", 0.3284, 0.6726, 0.9998], ["Ga", 0.3233, 0.1597, 0.9963], ["Ga", 0.4985, 0.5018, 0.9989], ["Ga", 0.6629, 0.8296, 0.0014], ["Ga", 0.4972, 0.0006, 0.9987], ["Ga", 0.6712, 0.3361, 0.0001], ["Ga", 0.8256, 0.6622, 0.0007], ["Ga", 0.8307, 0.1629, 0.0021], ["N", 0.1638, 0.67, 0.0148], ["N", 0.3283, 0.9976, 0.0116], ["N", 0.1653, 0.171, 0.0129], ["N", 0.335, 0.5078, 0.0138], ["N", 0.5001, 0.837, 0.0132], ["N", 0.4963, 0.3282, 0.0102], ["N", 0.6616, 0.6643, 0.0145], ["N", 0.8309, 0.9981, 0.0145], ["N", 0.6664, 0.1676, 0.0137], ["N", 0.8309, 0.4995, 0.0149], ["N", 0.9945, 0.8301, 0.0131], ["N", 0.9965, 0.3305, 0.0137], ["Ga", 0.1672, 0.6685, 0.0545], ["Ga", 0.3322, 0.9994, 0.0528], ["Ga", 0.1677, 0.1682, 0.0538], ["Ga", 0.3342, 0.502, 0.0539], ["Ga", 0.4998, 0.834, 0.0538], ["Ga", 0.4989, 0.3321, 0.0527], ["Ga", 0.6658, 0.666, 0.0544], ["Ga", 0.8328, 0.9994, 0.0549], ["Ga", 0.666, 0.1666, 0.0542], ["Ga", 0.8326, 0.4999, 0.0548], ["Ga", 0.9996, 0.8318, 0.0538], ["Ga", 0.0, 0.3328, 0.0544], ["N", 0.0, 0.5, 0.0676], ["N", 0.1667, 0.8333, 0.0676], ["N", 0.0, 0.0, 0.0676], ["N", 0.1667, 0.3333, 0.0676], ["N", 0.3333, 0.6667, 0.0676], ["N", 0.3333, 0.1667, 0.0676], ["N", 0.5, 0.5, 0.0676], ["N", 0.6667, 0.8333, 0.0676], ["N", 0.5, 0.0, 0.0676], ["N", 0.6667, 0.3333, 0.0676], ["N", 0.8333, 0.6667, 0.0676], ["N", 0.8333, 0.1667, 0.0676], ["Ga", 0.0, 0.5, 0.1084], ["Ga", 0.1667, 0.8333, 0.1084], ["Ga", 0.0, 0.0, 0.1084], ["Ga", 0.1667, 0.3333, 0.1084], ["Ga", 0.3333, 0.6667, 0.1084], ["Ga", 0.3333, 0.1667, 0.1084], ["Ga", 0.5, 0.5, 0.1084], ["Ga", 0.6667, 0.8333, 0.1084], ["Ga", 0.5, 0.0, 0.1084], ["Ga", 0.6667, 0.3333, 0.1084], ["Ga", 0.8333, 0.6667, 0.1084], ["Ga", 0.8333, 0.1667, 0.1084], ["N", 0.1667, 0.6667, 0.1218], ["N", 0.3333, 1.0, 0.1218], ["N", 0.1667, 0.1667, 0.1218], ["N", 0.3333, 0.5, 0.1218], ["N", 0.5, 0.8333, 0.1218], ["N", 0.5, 0.3333, 0.1218], ["N", 0.6667, 0.6667, 0.1218], ["N", 0.8333, 1.0, 0.1218], ["N", 0.6667, 0.1667, 0.1218], ["N", 0.8333, 0.5, 0.1218], ["N", 0.0, 0.8333, 0.1218], ["N", 1.0, 0.3333, 0.1218], ["Ga", 0.1667, 0.6667, 0.1626], ["Ga", 0.3333, 1.0, 0.1626], ["Ga", 0.1667, 0.1667, 0.1626], ["Ga", 0.3333, 0.5, 0.1626], ["Ga", 0.5, 0.8333, 0.1626], ["Ga", 0.5, 0.3333, 0.1626], ["Ga", 0.6667, 0.6667, 0.1626], ["Ga", 0.8333, 1.0, 0.1626], ["Ga", 0.6667, 0.1667, 0.1626], ["Ga", 0.8333, 0.5, 0.1626], ["Ga", 0.0, 0.8333, 0.1626], ["Ga", 1.0, 0.3333, 0.1626], ["N", 0.0, 0.5, 0.176], ["N", 0.1667, 0.8333, 0.176], ["N", 0.0, 0.0, 0.176], ["N", 0.1667, 0.3333, 0.176], ["N", 0.3333, 0.6667, 0.176], ["N", 0.3333, 0.1667, 0.176], ["N", 0.5, 0.5, 0.176], ["N", 0.6667, 0.8333, 0.176], ["N", 0.5, 0.0, 0.176], ["N", 0.6667, 0.3333, 0.176], ["N", 0.8333, 0.6667, 0.176], ["N", 0.8333, 0.1667, 0.176], ["Ga", 0.0, 0.5, 0.2168], ["Ga", 0.1667, 0.8333, 0.2168], ["Ga", 0.0, 0.0, 0.2168], ["Ga", 0.1667, 0.3333, 0.2168], ["Ga", 0.3333, 0.6667, 0.2168], ["Ga", 0.3333, 0.1667, 0.2168], ["Ga", 0.5, 0.5, 0.2168], ["Ga", 0.6667, 0.8333, 0.2168], ["Ga", 0.5, 0.0, 0.2168], ["Ga", 0.6667, 0.3333, 0.2168], ["Ga", 0.8333, 0.6667, 0.2168], ["Ga", 0.8333, 0.1667, 0.2168], ["N", 0.1667, 0.6667, 0.2302], ["N", 0.3333, 1.0, 0.2302], ["N", 0.1667, 0.1667, 0.2302], ["N", 0.3333, 0.5, 0.2302], ["N", 0.5, 0.8333, 0.2302], ["N", 0.5, 0.3333, 0.2302], ["N", 0.6667, 0.6667, 0.2302], ["N", 0.8333, 1.0, 0.2302], ["N", 0.6667, 0.1667, 0.2302], ["N", 0.8333, 0.5, 0.2302], ["N", 0.0, 0.8333, 0.2302], ["N", 1.0, 0.3333, 0.2302], ["H", 0.3333, 1.0, 0.2515], ["H", 0.1667, 0.1667, 0.2515], ["H", 0.3333, 0.5, 0.2515], ["H", 0.5, 0.8333, 0.2515], ["H", 0.6667, 0.6667, 0.2515], ["H", 0.6667, 0.1667, 0.2515], ["H", 0.8333, 0.5, 0.2515], ["H", 0.0, 0.8333, 0.2515], ["H", 1.0, 0.3333, 0.2515], ["O", 0.1576, 0.9964, 0.67], ["O", 0.5074, 0.0516, 0.6234], ["O", 0.983, 0.0002, 0.9622], ["Ge", 0.8504, 0.0413, 0.8781], ["O", 0.1015, 0.0502, 0.7843], ["O", 0.5525, 0.79, 0.6792], ["O", 0.7937, 0.9902, 0.9127], ["O", 0.3147, 0.5296, 0.6667], ["O", 0.5915, 0.3844, 0.7714], ["O", 0.4756, 0.4989, 0.9613], ["N", 0.2785, 0.3223, 0.9183], ["O", 0.1783, 0.4028, 0.9642], ["Ge", 0.7816, 0.6972, 0.8313], ["O", 0.2924, 0.1399, 0.6222], ["O", 0.9287, 0.2204, 0.8762], ["O", 0.6986, 0.8386, 0.6257], ["O", 0.2769, 0.2794, 0.6786], ["N", 0.6569, 0.1581, 0.908], ["Ge", 0.3048, 0.1396, 0.6856], ["O", 0.6029, 0.445, 0.9131], ["O", 0.5157, 0.5949, 0.7641], ["Ge", 0.141, 0.896, 0.7253], ["O", 0.9986, 0.9668, 0.6222], ["O", 0.956, 0.3484, 0.6716], ["O", 0.6983, 0.9729, 0.8572], ["O", 0.8629, 0.4003, 0.7834], ["O", 0.3931, 0.154, 0.9002], ["Ge", 0.8506, 0.9143, 0.6456], ["Ge", 0.6178, 0.7543, 0.7821], ["Ge", 0.1899, 0.6766, 0.6464], ["O", 0.7545, 0.5355, 0.8182], ["O", 0.534, 0.8484, 0.7804], ["O", 0.9197, 0.467, 0.8736], ["O", 0.8397, 0.1452, 0.6224], ["Ge", 0.7646, 0.4841, 0.7845], ["Ge", 0.3242, 0.4636, 0.9426], ["N", 0.5771, 0.4901, 0.6426], ["Ge", 0.4275, 0.3266, 0.9026], ["O", 0.7403, 0.6491, 0.7174], ["O", 0.8623, 0.1205, 0.7187], ["Ge", 0.7265, 0.5902, 0.9317], ["O", 0.7898, 0.7045, 0.8668], ["O", 0.1148, 0.849, 0.9607], ["Ge", 0.7097, 0.1333, 0.7187], ["O", 0.469, 0.191, 0.6725], ["Ge", 0.9385, 0.8367, 0.8907], ["O", 0.8192, 0.1421, 0.812], ["O", 0.4117, 0.2021, 0.8273], ["Ge", 0.8393, 0.1829, 0.657], ["O", 0.8071, 0.1172, 0.9618], ["Ge", 0.9947, 0.0967, 0.7064], ["O", 0.0459, 0.7667, 0.881], ["O", 0.8664, 0.8143, 0.6716], ["Ge", 0.8523, 0.5116, 0.6361], ["Ge", 0.8209, 0.2904, 0.8866], ["O", 0.5254, 0.0557, 0.9619], ["Ge", 0.474, 0.0523, 0.8978], ["O", 0.3823, 0.8909, 0.9141], ["Ge", 0.7689, 0.639, 0.6825], ["O", 0.1461, 0.6215, 0.9142], ["N", 0.8462, 0.5313, 0.6738], ["Ge", 0.1466, 0.2267, 0.7887], ["O", 0.8743, 0.5562, 0.9234], ["O", 0.7477, 0.5785, 0.9668], ["O", 0.682, 0.8273, 0.9632], ["Ge", 0.5224, 0.075, 0.6588], ["O", 0.7395, 0.3299, 0.9611], ["O", 0.9778, 0.8752, 0.7326], ["Ge", 0.3072, 0.7303, 0.9309], ["Ge", 0.5011, 0.9883, 0.7728], ["O", 0.3122, 0.7009, 0.7139], ["Ge", 0.4649, 0.4332, 0.7791], ["O", 0.0185, 0.538, 0.6229], ["O", 0.1569, 0.3177, 0.6247], ["O", 0.3389, 0.6947, 0.6242], ["O", 0.958, 0.9759, 0.8686], ["O", 0.8414, 0.6528, 0.6224], ["Ge", 0.8546, 0.2376, 0.7816], ["O", 0.1692, 0.8353, 0.6225], ["O", 0.3822, 0.6251, 0.925], ["Ge", 0.1009, 0.9374, 0.8102], ["O", 0.7103, 0.245, 0.8552], ["Ge", 0.2889, 0.3789, 0.649], ["N", 0.6816, 0.1159, 0.6766], ["O", 0.0743, 0.966, 0.915], ["O", 0.9097, 0.0679, 0.6666], ["O", 0.732, 0.3475, 0.623], ["O", 0.4536, 0.0003, 0.8626], ["Ge", 0.6862, 0.0992, 0.8372], ["Ge", 0.4531, 0.8438, 0.6982], ["Si", 0.89, 0.4433, 0.9444], ["O", 0.0071, 0.5282, 0.9662], ["O", 0.023, 0.263, 0.7734], ["O", 0.1192, 0.7748, 0.6984], ["O", 0.2709, 0.0715, 0.72], ["Ge", 0.1622, 0.9812, 0.6346], ["O", 0.2578, 0.1231, 0.9595], ["Ge", 0.3896, 0.036, 0.8323], ["O", 0.4163, 0.39, 0.8691], ["Si", 0.1612, 0.6856, 0.7203], ["O", 0.1834, 0.2558, 0.8248], ["O", 0.7641, 0.8239, 0.7595], ["Si", 0.1212, 0.9853, 0.9469], ["Ge", 0.8188, 0.9651, 0.9469], ["O", 0.3878, 0.9133, 0.6731], ["O", 0.7104, 0.1335, 0.7587], ["O", 0.6605, 0.7386, 0.8163], ["Ge", 0.8972, 0.4295, 0.6963], ["O", 0.7621, 0.3151, 0.7181], ["N", 0.2257, 0.8988, 0.8211], ["Ge", 0.0102, 0.6092, 0.8949], ["O", 0.9012, 0.3392, 0.9227], ["O", 0.2962, 0.3131, 0.7672], ["Ge", 0.6817, 0.1572, 0.9449], ["O", 0.0394, 0.5239, 0.7189], ["Si", 0.8305, 0.7408, 0.7445], ["Ge", 0.4806, 0.6615, 0.6524], ["O", 0.454, 0.4625, 0.8144], ["O", 0.8128, 0.7627, 0.9196], ["O", 0.5479, 0.9722, 0.723], ["N", 0.5979, 0.5727, 0.6631], ["O", 0.3138, 0.754, 0.9669], ["O", 0.8564, 0.6339, 0.7629], ["N", 0.4651, 0.4708, 0.6276], ["Ge", 0.3594, 0.3216, 0.8366], ["O", 0.5419, 0.0535, 0.8134], ["O", 0.9294, 0.8166, 0.8117], ["O", 0.1774, 0.7876, 0.7475]]}, "definitions": "The barrier for holes is the channel's valence edge less the insulator's, and that for electrons is the insulator's conduction edge less the channel's. By our own rule, the glass's valence edge passes over one filled level for every 20 anions, which in oxides usually puts it 0.2 to 0.7 eV under the highest, and with nitrogen can put it further. Its conduction edge passes over up to as many empty levels that are spread over fewer than ten atoms.", "run_times": ["r²SCAN and HSE06 on the channel's crystal (4 atoms): 11 s on 16 vCPUs (Intel Xeon).", "melt, quench and vibrations of the glass with PET-MAD, 6 runs (116 atoms): 1,090 to 1,237 s each on 4 vCPUs (Intel Xeon).", "r²SCAN relaxation of the glass in the DFT code, 5 runs (116 atoms): 150 to 1,879 s each on 16 vCPUs (AMD EPYC, Intel Xeon).", "levels of the glass in the DFT code, once with HSE06 and twice with dielectric-dependent PBE0, 5 runs (116 atoms): 372 to 1,579 s each on 16 vCPUs (AMD EPYC, Intel Xeon).", "r²SCAN relaxation of the glass in the DFT code, with no result: 392 s on 16 vCPUs (AMD EPYC).", "melt and quench of the insulator on the channel with PET-MAD, 10 runs (296 atoms): 644 to 1,488 s each on 16 vCPUs (AMD EPYC, Intel Xeon).", "r²SCAN relaxation of the stack in the DFT code, 10 runs (386 atoms): 300 to 1,223 s each on 16 vCPUs (AMD EPYC)."]}